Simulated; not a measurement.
{"formula": "LiPb2YTe4", "space_group": "P2/m", "property": "effective masses", "method": {"name": "r²SCAN+rVV10 without spin–orbit coupling or phonons, as the bare bands' conductivity masses, averaged over each edge's carriers at 300 K", "program": "The DFT code and BoltzTraP2 26.3.1"}, "notes": ["A carrier's mass is the harmonic mean over directions.", "The distance to the next band is the least at one k-point, among the states within 0.1 eV of the edge.", "Spin–orbit coupling on its heavy atoms can change the masses markedly.", "Coordinates of k are in the reciprocal axes of the conventional cell.", "The remaining notes are on the crystal's structure and ground state.", "The ground state's two gaps alone don't show whether spin–orbit coupling has inverted the bands.", "Without spin–orbit coupling, the gap in r²SCAN+rVV10 of a compound of Pb, Bi or Po can be far wider than the real one, as it is in PbTe and Bi₂Te₃.", "With spin–orbit coupling a gap in r²SCAN+rVV10 is usually too narrow, unless the bands are inverted, so it needn't be nearer the real one than the gap without."], "caution": "Some of these results are doubtful; see the notes after them.", "values": {"electron_mass_mₑ": 0.59, "electron_masses_by_direction_mₑ": {"along b": 0.24, "along [101]": 1.1, "along [10−1]": 14}, "electron_density_of_states_mass_mₑ": 1.4, "effective_density_of_conduction_states_at_300_K_per_cm3": 4e+19, "conduction_bottom_at": "Γ", "distance_to_the_next_conduction_band_eV": 0.53, "hole_mass_mₑ": 0.26, "hole_masses_by_direction_mₑ": {"at 6° from a": 0.21, "along b": 0.26, "at 6° from the normal to the ab plane": 0.33}, "hole_density_of_states_mass_mₑ": 0.24, "effective_density_of_valence_states_at_300_K_per_cm3": 2.9e+18, "valence_top_at": "zone-boundary point k = (0, 0, 0.5)", "distance_to_the_next_valence_band_eV": 0.68}, "structure": {"cell": {"a": 7.653, "b": 4.457, "c": 7.788, "beta": 108.83}, "sites": [["Li", "1a", 0, 0, 0], ["Pb", "1f", 0, 0.5, 0.5], ["Pb", "1g", 0.5, 0, 0.5], ["Y", "1e", 0.5, 0.5, 0], ["Te", "2m", 0.253, 0, 0.7679], ["Te", "2n", 0.2439, 0.5, 0.2309]], "relaxed_in": "r²SCAN+rVV10", "starting_structure": "a calculated one from the Alexandria database"}, "ground_state": {"method": "r²SCAN+rVV10", "program": "dft", "energy_above_hull_meV_per_atom": 46, "magnetic_order": "none"}, "notes_on_the_results": {"notes": ["With spin–orbit coupling the conduction bottom is at the zone-boundary point k = (0, 0, 0.5), so the electrons' masses may differ from these."], "on_the_method": {"known_error": "Spin–orbit coupling takes much of this crystal's gap, so these masses can be far off, which our tests don't cover."}}, "run_times": {"this_property": ["r²SCAN+rVV10 single point with band energies, 5 runs (8 atoms, 36 k-points): from 6 s (bands at 72 k-points) to 18 s (bands at 320 k-points) on 16 vCPUs, summing to 62 s.", "r²SCAN+rVV10 single point with band energies (8 atoms, 36 k-points, bands at 47 k-points): 19 s on 4 vCPUs (Intel Xeon).", "BoltzTraP2, band interpolation and Boltzmann transport (8 atoms, 3 bands, 624 irreducible k-points): 25 s on 4 vCPUs (Intel Xeon).", "Together these used 19 vCPU-minutes."]}}